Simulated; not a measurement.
{"formula": "SrSn2As2", "space_group": "R-3m", "property": "relaxed structure and formation energy", "method": {"name": "r²SCAN+rVV10", "program": "dft", "known_error": "On compounds with a large volume per atom in our tests, it missed measured formation enthalpies by 0.06 eV per atom and volumes by 1.7% on average. Its competing phases and elements may have used one too. Put on one zero, their energies agreed within 0.13 meV per atom in nine of ten, but about one magnetic run in fifty ended in another state."}, "notes": ["A learned potential took the relaxation's first steps, and DFT finished it. No distortion of lower symmetry was looked for, except any that an order of spins or orbitals brings, so the crystal may be unstable against one.", "The values with spin–orbit coupling rest on a further run, with no atom moved. All the others leave it out.", "The hull is built from a list of measured and predicted phases of these elements, in the same method. Most of those were relaxed by a learned potential and then loosely by DFT, which in a few left the potential's cell as it was.", "Our list of phases has no other structure of this formula, so none was compared."], "caution": "Some of these results are doubtful; see the notes after them.", "values": {"formation_energy_eV_per_atom": -0.655, "energy_above_hull_meV_per_atom": 0, "cohesive_energy_eV_per_atom": 3.65, "band_gap_eV": 0.0, "states_at_fermi_level_per_eV_per_atom": 0.017, "unenhanced_sommerfeld_coefficient_mJ_per_K2_per_mol_of_atoms": 0.04, "density_g_per_cm3": 5.73, "volume_Å3_per_atom": 27.51, "magnetic_order": "none", "formation_energy_with_spin_orbit_eV_per_atom": -0.651, "band_gap_with_spin_orbit_eV": 0.0, "states_at_fermi_level_with_spin_orbit_per_eV_per_atom": 0.017, "dimensions_of_bonding": 3, "is_polar": false, "nearest_neighbours_Å": {"Sn–As": 2.79, "Sr–As": 3.14}, "neighbours": {"Sr": "6 As at 3.14 Å [SrAs₆ octahedron, angles 85 to 95°]", "Sn": "3 As at 2.79 Å and 3 Sn at 3.32 Å", "As": "3 Sn at 2.79 Å and 3 Sr at 3.14 Å"}, "lowest_mixture_of_other_formulas": [{"formula": "Sr3Sn2As4", "space_group": "P2_1/c", "share_of_atoms": 0.45, "formation_energy_eV_per_atom": -0.987, "structure_is_from": "the Materials Project"}, {"formula": "SrSn3As4", "space_group": "Pnma", "share_of_atoms": 0.4, "formation_energy_eV_per_atom": -0.452, "structure_is_by_analogy": true}, {"formula": "Sn", "share_of_atoms": 0.15}], "energy_above_that_mixture_meV_per_atom": -30}, "measured": ["Measured at an unlisted temperature: a = 4.204 Å and c = 26.726 Å (Asbrand et al., Zeitschrift für anorganische und allgemeine Chemie, 1995; COD 1008735). The relaxed volume is 0.9% larger. In the measured cell, the relaxed fractional coordinates put every atom within 0.01 Å of its measured place.", "Measured: volume 27.27 Å³/atom (diffraction)."], "structure": {"cell": {"a": 4.225, "c": 26.698}, "sites": [["Sr", "3a", 0, 0, 0], ["Sn", "6c", 0, 0, 0.2088], ["As", "6c", 0, 0, 0.4072]], "relaxed_in": "r²SCAN+rVV10", "before_relaxation": {"source": "a measured one from the Crystallography Open Database", "space_group": "R-3m", "cell": {"a": 4.204, "c": 26.726}, "sites": [["Sr", "3a", 0, 0, 0], ["Sn", "6c", 0, 0, 0.2086], ["As", "6c", 0, 0, 0.4074]]}}, "notes_on_the_results": {"notes": ["The states at the Fermi level are averaged over about 0.1 eV. The mesh of k-points doesn't resolve so few, so they and the Sommerfeld coefficient are only rough.", "Through its 6 As, Sr shares edges with 6 Sr and 6 Sn, and corners with 6 Sn. Through its 3 As, Sn shares edges with 3 Sr, and corners with 3 Sr and 6 Sn (Sn–As–Sn 98°).", "The formation energy is relative to fcc Sr (ferromagnetic in r²SCAN+rVV10, unlike the real metal; the moments lower that metal by about 8 meV per Sr atom), grey Sn and grey As.", "The relaxed crystal is itself among the listed phases, one from the Materials Project, and the Materials Project or the COD lists a sample in its space group.", "No moments survive from a start with parallel spins.", "Any gap is under 0.05 eV, as the valence and conduction bands touch or nearly do. They are at most 0.02 eV apart.", "With spin–orbit coupling any gap is at most 0.05 eV.", "Its bands, in r²SCAN+rVV10, touch or overlap only slightly, and that functional can close a real gap."]}, "run_times": {"relaxation_and_ground_state": ["r²SCAN+rVV10 single point, 3 runs (5 atoms): from 7 s (81 k-points, spin-polarised) to 13 s (338 k-points, spin-polarised, light settings) on 4 vCPUs (AMD EPYC), summing to 28 s.", "r²SCAN+rVV10 relaxation, 2 runs (5 atoms): 8 s (338 k-points, 6 steps) and 10 s (722 k-points, 5 steps) on 16 vCPUs (AMD EPYC).", "r²SCAN+rVV10 single point with band energies, 2 runs (5 atoms, 392 k-points): 5 s (bands at 180 k-points) and 12 s (bands at 610 k-points) on 16 vCPUs (AMD EPYC).", "r²SCAN+rVV10 single point with band energies, 2 runs (5 atoms, 392 k-points): 7 s (bands at 3 k-points) and 8 s (bands at 15 k-points) on 4 vCPUs (AMD EPYC).", "r²SCAN+rVV10 single point with density of states (5 atoms, 196 k-points, 1,568-point k-mesh for the density of states): 14 s on 4 vCPUs (AMD EPYC).", "r²SCAN+rVV10+SOC single point with density of states (5 atoms, 196 k-points, 1,568-point k-mesh for the density of states): 35 s on 16 vCPUs (AMD EPYC).", "r²SCAN+rVV10+SOC single point with band energies (5 atoms, 196 k-points, bands at 10 k-points): 5 s on 16 vCPUs (AMD EPYC).", "Together these used 24 vCPU-minutes."]}}